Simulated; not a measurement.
{"property": "binding of a point defect to a dislocation", "host": "SiC", "host_structure": "4H", "dislocation": "basal 90° Shockley partial", "burgers_vector": "1/3⟨1-100⟩, 1.78 Å long", "line": "⟨11-20⟩", "glide_plane": "(0001)", "core": "Si core", "form": "glide set, with the single-period reconstruction, which in r²SCAN lies 0.08 eV/Å above the lowest form found", "defect": "Ti in place of Si", "series": ["Substitutes for Si, and its vacancy, at the basal 90° Shockley partial (Si core; single period) in 4H-SiC, by defect", "Ti in place of Si at the dislocations of 4H-SiC, by dislocation"], "definition": "The defect's energy in the perfect crystal less that at its best place found at the core, each over the same cell without it, so that a positive value means attraction. The defect is defined by the atoms added and removed, and may take any shape. The main value has the Fermi level at the middle of each method's own gap, and on each side the charge that HSE06 makes stable there, among those found. The cores' own bands keep their filling.", "cell": "A periodic cell of 896 atoms, 12.3 Å long along the line, has two straight dislocations of opposite sign, joined by a ribbon of single Shockley stacking fault. Each lies 19 Å from the nearest other, and the cell was strained to cancel its mean stress, except along the line. The two cores are chemically unlike. One dislocation takes the defect.", "method": "Plane-wave PAW DFT in our DFT code, at 0 K, with no vibrations or spin–orbit coupling. Every run has a cutoff of 330 eV (the middle of its fade, and below the program's default for many elements) and Gaussian smearing of 0.01 eV. r²SCAN relaxed the structures, at its own lattice. The values in HSE06 and a dielectric-dependent r²SCAN hybrid (15.1% exact exchange, which is 1/ε∞ in r²SCAN) are single points on those. Each supercell's energy follows our DFT code's search for lower electronic states, magnetic ones included. The reference is a perfect supercell of 896 atoms with the same length along the line. Forces are under 0.02 eV/Å, at the k-point (¼, ¼, ¼). Charged cells have Kumagai and Oba's correction, with r²SCAN's static permittivity (a mean of 10.0), and the two cells are aligned by the potential at the atoms farthest from the cores. A charge counts only where our own test finds its carriers bound to the defect, and not spread through the cell or along a core. A carrier that only a hybrid's own relaxation would trap is missed.", "search": "At the core the learned potential PET-MAD made 57 relaxations, from unlike sites and from random leaps. At each charge of the main search another learned potential relaxed 34 starts. DFT relaxed 18 structures: the lowest of those and some sites picked for their strain or bonding, and at other charges its own lowest and some with a bond opened. The perfect crystal was searched likewise, with 8 in DFT.", "known_errors": "This kind of calculation missed its small check against measurements. In Si, r²SCAN binds neutral O 44% and neutral B 90% more strongly than measured, and neutral Au 53% more weakly, though measurements average over sites. A weaker check of sites, mostly against images of nitride alloys, passed with 9 of 10: in eight cases in GaN, AlN and diamond (four from one experiment) r²SCAN puts the solute on the observed side of the core, as its size alone would, and in GaN it picks the dislocation that gathers more Al, but not the one that gathers more Mg. Binding energies in other hosts, and the charge levels, are unchecked. In 15 repeats, a cell with 1.8 times the atoms changed r²SCAN's binding by 0.025 eV (3%) on average, and by up to 0.08 eV (20%) for a charged dopant in GaAs. In 5, a longer line changed it by 0.016 eV (1%) on average. In 29 random cases, two searches from different seeds, one twice as wide and neither with exchanges of atoms, gave main values within 0.05 eV in 25. For a vacancy and an interstitial in SiC they differed by 0.6 and 0.7 eV (19 and 66%). In 6 cases the energy at some charge differed by over 0.1 eV, so the other charges and the levels are less sure. On 67 bindings in 14 semiconductors, r²SCAN in VASP differed by 0.024 eV (2%) on average, and at most by 0.18 eV (43%), for Cu in InP. That leaves out five in which VASP ended in another spin state, and those in which it gave no value. In 58 tests of r²SCAN, PBEsol and RPBE on small cells, these settings gave forces within 0.5% of those at 600 eV with the default cores.", "charge": {"at_the_core": 0, "in_the_perfect_crystal": 0}, "binding_energy_eV": {"r²SCAN": 0.72, "HSE06": 0.71, "dielectric-dependent r²SCAN hybrid": 0.74}, "by_charge": {"+2": {"r²SCAN at the core": "3 C at 1.96–2.06 Å, 0.0 μB", "r²SCAN in the perfect crystal": "leaves holes in a band"}, "+1": {"r²SCAN at the core": "3 C at 2.00–2.03 Å, 1.0 μB", "r²SCAN in the perfect crystal": "not calculated"}, "0": {"r²SCAN at the core": "4 C at 2.02–2.14 Å, 0.0 μB", "r²SCAN in the perfect crystal": "4 C at 2.00–2.02 Å, 0.0 μB", "binding_eV": {"r²SCAN": 0.72, "HSE06": 0.71}}, "−1": {"r²SCAN at the core": "leaves electrons in a band", "r²SCAN in the perfect crystal": "4 C at 2.01–2.11 Å, 1.0 μB, and metastable, as freeing carriers to a band gains 0.12 eV"}, "−2": {"r²SCAN at the core": "leaves electrons in a band", "r²SCAN in the perfect crystal": "leaves electrons in a band"}}, "charge_levels": {"about": "Transitions between the charges that count, in eV above the perfect crystal's valence edge, so with no shallow, hydrogen-like ones. HSE06 has only the charges that r²SCAN makes stable, or nearly so, in or near its gap, at the core or in the crystal. The core's are given only within the window in which the clean core stays neutral, as judged by the clean array's bands and by opening a bond to trap two carriers.", "r²SCAN": {"crystal's_gap": 2.61, "in_the_perfect_crystal": "none found", "window": [0.51, 2.07], "at_the_core": {"+2/+1": 0.61, "+1/0": 0.91}, "binding_eV_with_the_Fermi_level_at_the_window's_ends": [1.23, 0.72]}, "HSE06": {"crystal's_gap": 3.14, "in_the_perfect_crystal": {"0/−1": 3.0}, "window": [0.76, 2.61], "at_the_core": {"+2/+1": 0.98, "+1/0": 1.18}, "binding_eV_with_the_Fermi_level_at_the_window's_ends": [1.35, 0.71]}}, "structures_in_r²SCAN": {"about": "Of the main states. Atoms are given in Å from the guest, with z along the line, and at the core y normal to (0001). The crystal's nearest neighbours are 1.89 Å apart. A Löwdin charge depends on its basis, and suits only a comparison of the two places.", "clean_core": {"period_ang": 3.08, "in_6.16_ang_of_line": {"rings_of_3_4_5_or_7_atoms": {"5": 2, "7": 6}, "atoms_without_their_four_usual_neighbours": {"Si bonded to 3 C and 1 Si": 4}}, "shortest_and_longest_bonds_ang": {"Si–C": [1.84, 2.02], "Si–Si": [2.39, 2.39]}, "least_and_greatest_bond_angle_deg": [95, 134]}, "at_the_core": {"ang_from_the_core's_middle": 2.4, "side": "away from the extra half-plane (stretched)", "clean_site's_Voronoi_volume_percent_over_the_crystal's": 6.2, "clean_site's_neighbours": {"C": 4}, "electron's_potential_energy_at_the_clean_site_over_the_far_atoms'_eV": -0.28, "nearest_atoms": "4 C at 2.02–2.14 Å", "ang_off_its_site": 0.08, "host_atoms_that_moved_over_0.3_bonds": 0, "Lowdin_charge_e": 1.2, "moment_added_to_the_cell_muB": 0.0, "atoms": ["Ti 0.00 0.00 0.00", "C -1.03 -0.65 1.61", "C -1.01 -0.66 -1.62", "C -0.53 1.96 0.18", "C 2.06 -0.55 -0.16", "Si 0.30 2.65 -1.32", "Si -0.87 -2.53 1.50", "Si -0.09 0.05 3.09", "Si -0.08 0.04 -3.09", "C 0.10 -3.11 -0.06", "Si -0.87 -2.54 -1.60", "Si 1.93 -2.47 -0.11", "Si 0.31 2.66 1.75", "Si -2.84 -0.04 -1.55", "Si -2.85 -0.04 1.54", "Si 2.97 0.05 1.35"]}, "in_the_perfect_crystal": {"nearest_atoms": "4 C at 2.00–2.02 Å", "ang_off_its_site": 0.06, "host_atoms_that_moved_over_0.3_bonds": 0, "Lowdin_charge_e": 1.18, "moment_added_to_the_cell_muB": 0.0, "relaxation_volume_from_the_cell's_pressure_ang3": 5.3, "atoms": ["Ti 0.00 0.00 0.00", "C 0.96 -0.61 -1.65", "C 0.96 -0.61 1.65", "C -1.91 -0.61 0.00", "C 0.00 2.02 0.00", "Si -1.80 -2.47 0.00", "Si 0.91 -2.47 1.56", "Si 0.91 -2.47 -1.56", "C 0.00 -3.07 0.00", "Si 0.00 0.06 3.10", "Si 0.00 0.06 -3.10", "Si -2.69 0.06 1.55", "Si -2.69 0.06 -1.55", "Si 2.69 0.06 1.55", "Si 2.69 0.06 -1.55", "Si -0.89 2.59 1.54", "Si -0.89 2.59 -1.55", "Si 1.79 2.59 0.00"]}}, "run_times": ["r²SCAN relaxation of the host alone in the dipole's cell, with a search for lower electronic states, in our DFT code (896 atoms): 529 s on 32 vCPUs (AMD EPYC).", "a search of a defect's sites and shapes, with the learned potential PET-MAD, 2 runs (896 atoms): 225 to 236 s each on 16 vCPUs (AMD EPYC, Intel Xeon).", "r²SCAN relaxation of the defect in the dipole's cell, with a search for lower electronic states, in our DFT code, 7 runs (896 atoms): 1,120 to 3,679 s each on 32 vCPUs (AMD EPYC, Intel Xeon).", "relaxations with a learned potential, and not DFT, 9 runs (896 atoms): 8 to 15 s each on one shared H100.", "r²SCAN relaxation of the defect in the dipole's cell, with a search for lower electronic states, in our DFT code, 11 runs (896 atoms): 59 to 90 s each on one H100.", "HSE06 single point of the defect in the dipole's cell, with a search for lower electronic states, in our DFT code, 3 runs (896 atoms): 75 to 97 s each on one H100.", "HSE06 single point of the host alone in the dipole's cell, with a search for lower electronic states, in our DFT code (896 atoms): 61 s on one H200.", "r²SCAN relaxation of carriers that the clean core traps, in the dipole's cell, with a search for lower electronic states, in our DFT code, 2 runs (896 atoms): 951 to 1,239 s each on 32 vCPUs (AMD EPYC).", "HSE06 single point of carriers that the clean core traps, in the dipole's cell, with a search for lower electronic states, in our DFT code (896 atoms): 58 s on one H100.", "dielectric-dependent r²SCAN hybrid single point of the defect in the dipole's cell, with a search for lower electronic states, in our DFT code (896 atoms): 95 s on one H100.", "dielectric-dependent r²SCAN hybrid single point of the host alone in the dipole's cell, with a search for lower electronic states, in our DFT code (896 atoms): 83 s on one H100.", "r²SCAN relaxation of the host alone in the perfect supercell, with a search for lower electronic states, in our DFT code (896 atoms): 455 s on 32 vCPUs (AMD EPYC).", "r²SCAN relaxation of the defect in the perfect supercell, with a search for lower electronic states, in our DFT code, 8 runs (896 atoms): 876 to 2,845 s each on 32 vCPUs (AMD EPYC).", "HSE06 single point of the defect in the perfect supercell, with a search for lower electronic states, in our DFT code, 2 runs (896 atoms): 78 to 164 s each on one H100.", "HSE06 single point of the host alone in the perfect supercell, with a search for lower electronic states, in our DFT code (896 atoms): 61 s on one H200.", "dielectric-dependent r²SCAN hybrid single point of the defect in the perfect supercell, with a search for lower electronic states, in our DFT code (896 atoms): 96 s on one H100.", "dielectric-dependent r²SCAN hybrid single point of the host alone in the perfect supercell, with a search for lower electronic states, in our DFT code (896 atoms): 88 s on one H100."]}